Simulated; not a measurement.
{"formula": "CdPuO4(OH)2", "space_group": "P1", "property": "refractive index and optical absorption", "method": {"name": "r²SCAN with spin–orbit coupling, by independent particles, with the shift that would give HSE06's gap without the coupling, and without excitons, local fields or phonons", "program": "dft", "known_error": "In our tests it missed 15 measured gaps of compounds of Tl, Pb or Bi by 0.4 eV on average, mostly too low, and eight refractive indices were 4% too high."}, "notes": ["Each transition is smeared by 0.1 eV, which limits how well an onset is placed.", "The remaining notes are on the crystal's structure and ground state.", "Where empty 5f levels set the gap, that in r²SCAN can be far narrower than a hybrid functional's, and we haven't tested it against measurement.", "With spin–orbit coupling a gap in r²SCAN is usually too narrow, so it needn't be nearer the real one than the gap without."], "structure": {"cell": {"a": 5.273, "b": 5.405, "c": 5.847, "alpha": 62.08, "beta": 89.26, "gamma": 62.31}, "sites": [["Cd", "1a", 0, 0, 0], ["Pu", "1a", 0.4917, 0.9973, 0.4938], ["O", "1a", 0.0699, 0.513, 0.2076], ["O", "1a", 0.2478, 0.8932, 0.6912], ["O", "1a", 0.4339, 0.8369, 0.2957], ["O", "1a", 0.5874, 0.1103, 0.7129], ["O", "1a", 0.6955, 0.15, 0.2679], ["O", "1a", 0.9042, 0.492, 0.7715], ["H", "1a", 0.8962, 0.5275, 0.2715], ["H", "1a", 0.988, 0.51, 0.9077]], "relaxed_in": "r²SCAN", "starting_structure": "a calculated one from the Alexandria database"}, "values": {"refractive_index_at_long_wavelengths": 2.09, "electronic_permittivity": 4.35, "refractive_index_at_589_nm": 2.26, "refractive_index_at_589_nm_by_polarisation": {"at 61° from b": 1.96, "at 29° from b": 2.32, "at 42° from c": 2.47}, "birefringence_at_long_wavelengths": 0.384, "birefringence_at_589_nm": 0.514, "abbe_number": null, "onset_of_direct_absorption_at_1_per_μm_eV": 2.39, "onset_above_band_gap_eV": 0.02, "onset_of_direct_absorption_at_10_per_μm_eV": 2.59, "direct_absorption_at_589_nm_per_μm": 0, "efficiency_of_an_ideal_solar_cell_0.5_μm_thick_by_direct_absorption_percent": 14.5}, "ground_state": {"method": "r²SCAN", "program": "dft", "energy_above_hull_meV_per_atom": 149, "magnetic_order": "none"}, "notes_on_the_results": {"notes": ["Every transition is moved up by 1.79 eV, which without the coupling would make the least direct gap 2.55 eV, as in HSE06. The coupling narrows r²SCAN's least direct gap by 0.17 eV, to 0.60 eV, which the shift makes 2.39 eV. It narrows r²SCAN's band gap by 0.18 eV, and the same change turns the 2.54 eV in HSE06 into 2.36 eV.", "The polarisations' onsets lie close together: their spread, from where one reaches 1 per μm to where all do, is 0.04 eV.", "Up to 9 eV, the mean ε₂, smoothed by 0.1 eV, has peaks of 1.5 at 2.6 eV, 3.9 at 4.3 eV and 4.4 at 7.3 eV.", "The mean index rises by 0.2099 from 656 to 486 nm, for an Abbe number of 6.0, which doesn't count, since the crystal absorbs at or near those wavelengths.", "Sunlight (AM1.5G) offers 8.0 mA/cm² above the band gap of 2.36 eV, of which a film 500 nm thick on a mirror, with no reflection at its front, absorbs 7.6. With only the radiative loss of a perfect absorber with that gap, a film's efficiency would be 14.5%. That is as uncertain as the absorption near the edge.", "Without the coupling, by the same functional and shift, absorption would reach 1 per μm at 2.55 eV, which is 0.01 eV above its band gap of 2.54 eV; the index at 589 nm would be 2.19; a film's efficiency would be 10.7%.", "The shift exceeds the unshifted direct gap with the coupling, so the strength of the absorption near the edge is uncertain. The coupling could be strong enough here to have inverted the bands, which this crystal's symmetry wouldn't show. If it has, this isn't an ordinary insulator's spectrum. r²SCAN misplaces the f levels of Pu, so the transitions from or to them are unreliable.", "HSE06's own gap with the coupling is 2.15 eV, where this spectrum takes 2.36."]}, "run_times": {"this_property": ["r²SCAN single point (10 atoms, 80 k-points): 8 s on 4 vCPUs (AMD EPYC).", "HSE06 single point with band energies (10 atoms, 5×5×5 k-mesh, bands at 9 k-points): 86 s on 16 vCPUs (AMD EPYC).", "r²SCAN+SOC single point with band energies (10 atoms, 5×5×5 k-mesh, with a search for the band edges over many further k-points): 66 s on 16 vCPUs (AMD EPYC).", "r²SCAN+SOC ground state and band symmetries (10 atoms, 6×6×6 k-mesh): 40 s on 16 vCPUs (AMD EPYC).", "r²SCAN+SOC single point with independent-particle optics (10 atoms, 294 k-points, 2,352-point k-mesh for the optics, 82 empty bands): 19 min on 16 vCPUs (AMD EPYC).", "r²SCAN single point with independent-particle optics, 2 runs (10 atoms, 294 k-points, 41 empty bands): 54 s (k·p interpolation between the k-points) and 1.8 min (2,352-point k-mesh for the optics) on 16 vCPUs (AMD EPYC).", "Together these used 6.6 vCPU-hours."]}}